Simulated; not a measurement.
{"formula": "Co2MnSn", "space_group": "Fm-3m", "property": "relaxed structure and ground state", "method": {"name": "BLYP", "program": "dft", "in_general": "The crystal is relaxed with density functional theory in a plane-wave PAW code, using BLYP, a GGA functional, with spin. DFT starts from a learned potential's guess (PET-MAD or PET-OMat) where that lies near the starting structure, and from the starting structure too where the guess goes far. A few collinear magnetic orders are tried wherever a moment survives, and the relaxation keeps the starting symmetry unless such an order lowers it. All this is at 0 K, for perfectly ordered crystals, without zero-point energy, spin–orbit coupling, a Hubbard U or long-range dispersion forces."}, "structure": {"cell": {"a": 6.083}, "sites": [["Co", "8c", 0.25, 0.25, 0.25], ["Mn", "4a", 0, 0, 0], ["Sn", "4b", 0.5, 0.5, 0.5]], "relaxed_in": "BLYP", "starting_structure": "a measured one from the Crystallography Open Database", "before_relaxation": {"space_group": "Fm-3m", "cell": {"a": 6.01}, "sites": [["Co", "8c", 0.25, 0.25, 0.25], ["Mn", "4a", 0, 0, 0], ["Sn", "4b", 0.5, 0.5, 0.5]]}}, "values": {"volume_Å3_per_atom": 14.07, "density_g_per_cm3": 8.6, "formation_energy_eV_per_atom": 0.043, "band_gap_eV": 0.0, "magnetic_order": "ferromagnetic", "net_spin_moment_μB_per_formula_unit": 5.06, "largest_atomic_spin_moment_μB": 3.2}, "measured": ["Measured at an unlisted temperature: a = 6.010 Å (Monatshefte für Chemie 107, 977, 1976; COD 1525316). The relaxed volume is 3.7% larger."], "notes_on_the_results": {"notes": ["Relaxed Co₂MnSn: space group Fm-3m, 4 atoms in the primitive cell, 14.07 Å³ per atom, 8.60 g/cm³", "Neighbours: Co has 4 Mn at 2.63 Å, 4 Sn at 2.63 Å and 6 Co at 3.04 Å. Mn has 8 Co at 2.63 Å and 6 Sn at 3.04 Å. Sn has 8 Co at 2.63 Å and 6 Mn at 3.04 Å.", "Formation energy: 0.043 eV per atom, from ferromagnetic hcp Co (space group P6_3/mmc), α-Mn (space group I-43m, taken as ferrimagnetic, unlike the real metal) and grey Sn (space group Fd-3m).", "Magnetism: ferromagnetic, with a net moment of 5.06 μB per formula unit (μ₀M = 1.047 T). The moments within atomic spheres, whose radii are about 0.4 of each atom's shortest bond and so grow with it, are Co 0.99, Mn 3.20, Sn −0.04 μB.", "This is the lowest state found from eight collinear starts. On the structure relaxed from parallel spins, rougher runs with fewer k-points give the states these energies in meV per Co or Mn atom, by the share of Mn–Mn pairs that are opposed: parallel, 0; half at 4.30 Å and 2/3 at 6.08 Å, +93; half at 4.30 Å and all at 6.08 Å, +115; 2/3 at 4.30 Å and none at 6.08 Å, +117. With each relaxed and with the full k-points, the best other state of short period lies 104 meV per Co or Mn atom higher. An order that turns over less often, as with two layers up and two down, or unevenly, as with one spin in four, lies closer to parallel spins, at +93 meV per Co or Mn atom in the rougher runs, but isn't counted as the best other state. The list leaves out further states, from +139 up.", "Band gap (BLYP): none, so it is a metal. The density of states at the Fermi level, averaged over about 0.1 eV, is 0.36 per eV per atom. Its spin polarisation is 69%, in favour of the majority spin. It isn't a half-metal: the minority spin has a gap of 0.36 eV, but the Fermi level lies 0.22 eV below it."]}, "run_times": {"this_calculation": ["BLYP single point, 12 runs (spin-polarised): from 2 s (4 atoms, 6×6×6 k-mesh) to 42 s (8 atoms, 720 k-points) on 4 vCPUs, summing to 3.6 min.", "BLYP relaxation, 5 runs (spin-polarised): from 11 s (4 atoms, 9×9×9 k-mesh, 5 steps) to 8.1 min (8 atoms, 360 k-points, 10 steps) on 4 vCPUs, summing to 10 min.", "BLYP relaxation, 2 runs (8 atoms, spin-polarised): 13 s (392 k-points, 4 steps) and 56 s (360 k-points, 10 steps) on 16 vCPUs (AMD EPYC).", "BLYP single point with band energies, 3 runs (4 atoms, 16×16×16 k-mesh, spin-polarised): from 20 s (bands at 2 k-points) to 26 s (bands at 132 k-points) on 4 vCPUs (Intel Xeon), summing to 67 s.", "Together these used 78 vCPU-minutes."]}}